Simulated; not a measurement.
{"formula": "Ti2O2(PO4)", "space_group": "C2/m", "property": "orbital make-up of the electronic states", "method": {"name": "r²SCAN+U (U = 1.4 eV on Ti), with Löwdin's projections of the states", "program": "our DFT code", "known_error": "In our tests on eleven compounds of Cr to Ni, VASP's U, which acts on other orbitals than our DFT code's, gave the d states 1 to 9 points more of the valence edge, in one made the lowest empty state another band's, and moved the d states' centre up by up to 0.4 eV and the anion's p down by up to 0.6 in the five where those were compared, while another choice of orbitals often changes a share by 10 to 60% of itself."}, "notes": ["Our DFT code projects the states on free atoms' orbitals, made orthogonal by Löwdin's method, and our own script averages over energy, so counts and shares are approximate.", "A shell's centre is the mean energy of the middle 80% of its filled states, over all its element's atoms, and its marks are the means around their 10% and 90% points. Its count includes its share of the bonds, so a formally empty shell has one too.", "What a shell has below the lowest energy that is counted, as in the 2s bands of N, O and F, is left out, so its count can be short.", "Energies are from the valence-band top, and states are counted down to −12 eV. A shell may have gaps between its marks, so its centre is a mean and needn't be a level. Weight in a distant band can pull a mark far out, and the centre too.", "The U lowers the filled states of the shell that it acts on and raises the empty ones, so these figures depend on its size.", "The shares of the highest filled and the lowest empty state are means over any states that are degenerate with them. Those within 0.3 eV can differ, since a flatter band nearby can outweigh that state.", "The rest of the states lies in shells that aren't named, such as most elements' outer s, or in no orbital, as between the atoms. Most metals' empty p shells aren't projected on, so their neighbours' counts and shares take in part of that weight.", "The remaining notes are on the crystal's structure and ground state.", "r²SCAN+U can choose the wrong magnetic order, or give one to a crystal that really has none.", "A U can give moments to a compound with one d electron that really has none, as it does the metal SrVO₃, and VO₂, whose ions really pair.", "With a U, an order of the d orbitals can distort a crystal far more than it really does."], "caution": "The crystal's structure or ground state is in some doubt; see the notes after the results.", "values": {"filled_shells": {"Ti 3d": {"electrons_per_atom": 2.0, "centre_eV": -4.7, "lower_mark_eV": -7.6, "upper_mark_eV": -0.1}, "P 3p": {"electrons_per_atom": 1.0, "centre_eV": -8.22, "lower_mark_eV": -9.0, "upper_mark_eV": -5.6}, "O 2p": {"electrons_per_atom": 5.0, "centre_eV": -5.49, "lower_mark_eV": -8.8, "upper_mark_eV": -3.7}}, "shares_within_0.3_eV_of_the_valence_band_top_percent": {"Ti 3d": 85, "O 2p": 12, "P 3p": 1, "the rest": 2}, "shares_within_0.3_eV_of_the_conduction_band_bottom_percent": {"Ti 3d": 87, "O 2p": 8, "P 3p": 1, "the rest": 4}, "shares_of_the_highest_filled_state_percent": {"Ti 3d": 81, "O 2p": 15, "P 3p": 1, "the rest": 3}, "shares_of_the_lowest_empty_state_percent": {"Ti 3d": 91, "O 2p": 4, "P 3p": 2, "the rest": 3}}, "structure": {"cell": {"a": 13.287, "b": 9.515, "c": 5.878, "beta": 111.33}, "sites": [["Ti", "4i", 0.1531, 0, 0.3485], ["Ti", "4i", 0.3249, 0, 0.9905], ["P", "4g", 0, 0.2478, 0], ["O", "4i", 0.2356, 0, 0.6822], ["O", "4i", 0.2525, 0, 0.1867], ["O", "8j", 0.0558, 0.1576, 0.2256], ["O", "8j", 0.0832, 0.3419, 0.9472]], "relaxed_in": "r²SCAN+U (U = 1.4 eV on Ti)", "starting_structure": "a calculated one from the Alexandria database"}, "ground_state": {"method": "r²SCAN+U", "program": "our DFT code", "energy_above_hull_meV_per_atom": 168, "magnetic_order": "antiferromagnetic", "kind_of_order_is_decided_in_this_method": false}, "notes_on_the_results": {"notes": ["The remaining notes are on the crystal's structure and ground state.", "The crystal's relaxation began in space group Ibam with 18 atoms in the primitive cell, and didn't keep that symmetry.", "The magnetic order is undecided, since the lowest states are too close to rank with confidence.", "The gap depends on the order: in r²SCAN+U and on the same k-points, another state, with a net moment of 1.0 μB per formula unit, has a gap that is 0.14 eV narrower.", "The electrons with a U may settle in several states, and this is the lowest that a search found in this cell."]}, "run_times": {"this_property": ["Our DFT code, r²SCAN+U single point with density of states (18 atoms, 80 k-points, 640-point k-mesh for the density of states, spin-polarised): 2.5 min on 16 vCPUs (AMD EPYC)."]}}